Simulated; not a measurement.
{"formula": "Ca3ZrNb2N6", "space_group": "C2/m", "property": "orbital make-up of the electronic states", "method": {"name": "r²SCAN, with Löwdin's projections of the states", "program": "our DFT code", "known_error": "In our tests on 61 crystals, our DFT code and VASP agreed within 0.05 eV on a centre and 1 point on a share nine times in ten, but another choice of orbitals often changes a share by 10 to 60% of itself, and typically moves a centre by 0.1 eV, or by 0.3 for an early metal's d and 0.7 for a metal's p."}, "notes": ["Our DFT code projects the states on free atoms' orbitals, made orthogonal by Löwdin's method, and our own script averages over energy, so counts and shares are approximate.", "A shell's centre is the mean energy of the middle 80% of its filled states, over all its element's atoms, and its marks are the means around their 10% and 90% points. Its count includes its share of the bonds, so a formally empty shell has one too.", "What a shell has below the lowest energy that is counted, as in the 2s bands of N, O and F, is left out, so its count can be short.", "Energies are from the Fermi level, and states are counted down to −12 eV. A shell may have gaps between its marks, so its centre is a mean and needn't be a level. Weight in a distant band can pull a mark far out, and the centre too.", "Densities of states are of both spins, and are converged to about 5%, except beside narrow peaks and in dips. Those at the Fermi level are averaged over about 0.1 eV, so beside a steep edge they take in its tail.", "The rest of the states lies in shells that aren't named, such as most elements' outer s, or in no orbital, as between the atoms. Most metals' empty p shells aren't projected on, so their neighbours' counts and shares take in part of that weight.", "The empty d shell of Ca is projected on for the shares, and not for the counts.", "The d shell of Ca is wide enough to take in part of the neighbours' states, so its weight at the Fermi level can be too high."], "structure": {"cell": {"a": 5.574, "b": 9.651, "c": 5.856, "beta": 108.49}, "sites": [["Ca", "2a", 0, 0, 0], ["Ca", "4g", 0, 0.3331, 0], ["Zr", "2d", 0, 0.5, 0.5], ["Nb", "4h", 0, 0.1666, 0.5], ["N", "4i", 0.2305, 0, 0.714], ["N", "8j", 0.2416, 0.3297, 0.7139]], "relaxed_in": "r²SCAN", "starting_structure": "a calculated one from the Alexandria database"}, "values": {"filled_shells": {"Zr 4d": {"electrons_per_atom": 2.2, "centre_eV": -4.43, "lower_mark_eV": -6.0, "upper_mark_eV": -1.4}, "Nb 4d": {"electrons_per_atom": 3.1, "centre_eV": -4.56, "lower_mark_eV": -6.1, "upper_mark_eV": -0.8}, "N 2p": {"electrons_per_atom": 4.4, "centre_eV": -4.18, "lower_mark_eV": -5.8, "upper_mark_eV": -2.7}}, "states_at_the_fermi_level_per_eV_per_atom": 0.31, "mean_states_per_eV_per_atom_in_ranges_from_the_fermi_level": {"−1.5 to 0 eV": 0.11, "−0.3 to 0 eV": 0.24, "0 to 0.3 eV": 0.39, "0 to 1.5 eV": 0.38}, "shares_at_the_fermi_level_percent": {"Nb 4d": 51, "N 2p": 21, "Ca 3d": 13, "Zr 4d": 10, "the rest": 4}, "states_at_the_fermi_level_per_eV_per_atom_of_its_element": {"Ca 3d": 0.16, "Zr 4d": 0.37, "Nb 4d": 0.94, "N 2p": 0.13}}, "ground_state": {"method": "r²SCAN", "program": "our DFT code", "energy_above_hull_meV_per_atom": 23, "magnetic_order": "none"}, "notes_on_the_results": {"notes": ["Within 1.5 eV of the Fermi level the density of states, per eV and atom and averaged over about 0.1 eV, is highest (0.55) at the upper end of that range. Unaveraged, it is under 0.002, as in a gap or a very light band, from about −1.88 to −1.33 eV."]}, "run_times": {"this_property": ["Our DFT code, r²SCAN single point with density of states, 2 runs (12 atoms, 448 k-points, 2,352-point k-mesh for the density of states): 41 to 50 s each on 16 vCPUs (AMD EPYC).", "Of these, the runs added for the analysis of the shells (methods run: r²SCAN) used 13 vCPU-minutes.", "Of these, the runs added for the analysis of the Fermi level (methods run: r²SCAN) used 11 vCPU-minutes.", "A calculation may also rest on runs that weren't added for it."]}}